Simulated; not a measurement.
{"formula": "YCoZn2", "space_group": "Cmcm", "property": "magnetic ground state among collinear orders", "method": {"name": "r²SCAN", "program": "dft", "known_error": "On metals of V to Ni other than oxides and halides in our tests, it told rightly whether a magnet has a net moment or is an antiferromagnet in 82 of 96, made strong magnets' net moments 14% too large on average, and gave moments to 13 of 22 that have no magnetic order. Its competing phases and elements may have used any of our builds. Put on one zero, their energies agreed within 0.13 meV per atom in nine of ten, but about one magnetic run in fifty ended in another state."}, "notes": ["The moments are spins alone, and a site's is that within a sphere whose radius is about 0.4 of its atom's shortest bond.", "r²SCAN puts the magnetic metals Cr, Fe and Co too low in energy beside many of their compounds, so one that has been made can seem unstable, most of all where that element is among its competing phases.", "Plain r²SCAN's moments in the antiferromagnetic metals that we tested were about right where the measured ones are large, but 1 to 2 μB too high where those are about 2 μB or less. Plain r²SCAN also gives moments, small or large, to many metals that have no magnetic order."], "caution": "Some of these results are doubtful; see the notes after them.", "structure": {"cell": {"a": 3.803, "b": 9.677, "c": 7.44}, "sites": [["Y", "4c", 0, 0.0608, 0.25], ["Co", "4c", 0, 0.7805, 0.25], ["Zn", "8f", 0, 0.3447, 0.0517]], "relaxed_in": "r²SCAN", "starting_structure": "a calculated one from the Alexandria database"}, "values": {"magnetic_order": "antiferromagnetic", "kind_of_order_is_decided_in_this_method": true, "net_moment_μB_per_formula_unit": 0.0, "site_moments_μB": {"Co": [1.32, -1.32]}, "list_of_orders": [{"order": "the ground state's order (spins opposed in none of the Co–Co pairs at 3.81 Å, all at 4.24 Å and all at 5.16 Å)", "energy_meV_per_magnetic_atom": -7.1}, {"order": "parallel spins", "energy_meV_per_magnetic_atom": 0}, {"order": "spins opposed in none of the Co–Co pairs at 3.81 Å, all at 4.24 Å and none at 5.16 Å", "energy_meV_per_magnetic_atom": 4.0}, {"order": "spins opposed in none of the Co–Co pairs at 3.81 Å, half at 4.24 Å and none at 5.16 Å", "energy_meV_per_magnetic_atom": 9.8}, {"order": "spins opposed in all of the Co–Co pairs at 3.81 Å, half at 4.24 Å and half at 5.16 Å", "energy_meV_per_magnetic_atom": 60}]}, "ground_state": {"method": "r²SCAN", "program": "dft", "energy_above_hull_meV_per_atom": 118}, "notes_on_the_results": {"notes": ["By their coarse meshes of k-points, the list's energies can be several meV off.", "Spins are parallel out to 3.80 Å, and opposed in all of the Co–Co pairs at 4.22 Å and in all at 5.20 Å. The spins form alternating (011) layers, 2.9 Å apart.", "This is the lowest state found from 11 collinear starts. The list's distances and energies, per Co, are from rougher runs with fewer k-points, on the structure relaxed from parallel spins. With the two compared states relaxed and with the full k-points, this state lies 5.9 meV per Co below parallel spins. The list leaves out further states, from +15.6 up."]}}